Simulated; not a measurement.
{"formula": "CaLaFeSbO6", "space_group": "P1", "property": "surface energy and band edges", "of": {"face": "(0 1 0)", "terminations": ["2 O, with Ca at 0.89 Å beneath it as cut", "O, with O at 0.15 Å and Ca at 0.97 Å beneath it as cut"]}, "method": {"name": "r²SCAN+U (U = 2.5 eV on Fe) on a slab", "program": "dft"}, "notes": ["Those differ slightly, which adds to the error of any difference between the runs, and can by itself fail a check.", "The slab's two sides differ, so its energy and stress are their means, and any pair of numbers is in the order of the terminations.", "In the slab's middle, the orbitals that have a U started from the crystal's own filling. Near its faces they went on from a thinner slab's, which had started from that too. The free atoms were slightly shaken. The outer ions' other fillings weren't searched, and one may lie lower.", "The slab is bare and stoichiometric. A learned potential (PET-OMat) chose its cut and starting positions, from which r²SCAN+U relaxed it, with its middle held.", "The values leave out spin–orbit coupling.", "The remaining notes are on the crystal's structure and ground state.", "In our tests on oxides, the gap in r²SCAN with a U missed measured ones by 0.5 eV on average, and was about as often too wide as too narrow.", "r²SCAN+U can choose the wrong magnetic order, or give one to a crystal that really has none."], "caution": "Some of these results are doubtful; see the notes after them.", "values": {"mean_surface_energy_J_per_m2": null, "ionisation_energy_eV": null, "electron_affinity_eV": null}, "structure": {"cell": {"a": 5.555, "b": 5.691, "c": 8.011, "alpha": 90.35, "beta": 90.38, "gamma": 91.66}, "sites": [["Ca", "1a", 0, 0, 0], ["Ca", "1a", 0.4909, 0.3951, 0.4963], ["La", "1a", 0.0164, 0.903, 0.4952], ["La", "1a", 0.5282, 0.4922, 0.9955], ["Fe", "1a", 0.0116, 0.4474, 0.2477], ["Fe", "1a", 0.5119, 0.9473, 0.7467], ["Sb", "1a", 0.0128, 0.4461, 0.7458], ["Sb", "1a", 0.5088, 0.9494, 0.245], ["O", "1a", 0.1054, 0.411, 0.9843], ["O", "1a", 0.208, 0.1707, 0.6902], ["O", "1a", 0.2272, 0.1438, 0.2922], ["O", "1a", 0.305, 0.6474, 0.6974], ["O", "1a", 0.3141, 0.6569, 0.2977], ["O", "1a", 0.4106, 0.9192, 0.0079], ["O", "1a", 0.5991, 0.9827, 0.4839], ["O", "1a", 0.7108, 0.2373, 0.1976], ["O", "1a", 0.7257, 0.2396, 0.7941], ["O", "1a", 0.7947, 0.7578, 0.1978], ["O", "1a", 0.8252, 0.7278, 0.8039], ["O", "1a", 0.908, 0.4774, 0.5096]], "relaxed_in": "r²SCAN+U (U = 2.5 eV on Fe)", "starting_structure": "a calculated one from the Materials Project", "slab": {"atoms": 120, "thickness_A": 17.1, "surface_cell": {"a": 8.01, "b": 11.11, "gamma": 90.4}}}, "ground_state": {"method": "r²SCAN+U", "program": "dft", "energy_above_hull_meV_per_atom": 21, "magnetic_order": "antiferromagnetic"}, "notes_on_the_results": {"notes": ["The slab, or the cell that it's set against, may not have kept the crystal's state of spins and orbitals. So its figures are unreliable, and none is given as a value.", "The cut breaks 13.5 Ca–O (2.40 to 2.65 Å), 4.5 Fe–O (2.05 to 2.16 Å) and 4.5 Sb–O (1.98 to 2.00 Å) bonds per nm², for the two new faces together."], "on_the_method": {"known_error": "None applies, since it gives no value."}}, "run_times": {"this_property": ["The learned potential PET-OMat, first guess at the structure, which DFT may not use (40 atoms): 16 s on 4 vCPUs (AMD EPYC).", "The learned potential PET-OMat, screening and relaxations of candidate slabs, 5 runs: from 92 s (at most 96 atoms, 1 face) to 6.5 min (at most 96 atoms, 8 faces) on 16 vCPUs, summing to 19 min.", "r²SCAN+U single point, 22 runs (spin-polarised): from 25 s (40 atoms, 3×3×3 k-mesh) to 33 min (200 atoms, 6 k-points, cell with vacuum) on 16 vCPUs, summing to 2.6 h.", "r²SCAN+U single point, 5 runs (spin-polarised, cell with vacuum): from 15 min (120 atoms, 6 k-points) to 3.4 h (200 atoms, 28 k-points) on 32 vCPUs, summing to 6.7 h.", "r²SCAN+U relaxation in a fixed cell, 9 runs (spin-polarised): from 92 s (40 atoms, 30 k-points, 5 steps) to 27 min (120 atoms, 3 k-points, cell with vacuum, 21 steps) on 16 vCPUs, summing to 80 min.", "r²SCAN+U relaxation in a fixed cell, 2 runs (200 atoms, 6 k-points, spin-polarised, cell with vacuum): 16 min (9 steps) and 22 min (11 steps) on 32 vCPUs (AMD EPYC).", "r²SCAN+U single point with band energies (200 atoms, 8 k-points, bands at 17 k-points, spin-polarised, cell with vacuum): 35 min on 32 vCPUs (Intel Xeon).", "r²SCAN+U single point with band energies, 4 runs (spin-polarised): from 20 s (40 atoms, 16 k-points, bands at 1 k-point) to 71 min (200 atoms, 8 k-points, bands at 17 k-points, cell with vacuum) on 16 vCPUs, summing to 88 min.", "HSE06 single point with band energies (40 atoms, 16 k-points, bands at 1 k-point, spin-polarised): 2.9 min on 32 vCPUs (AMD EPYC).", "PBEsol+U single point, 2 runs (40 atoms, 8 k-points, spin-polarised): 16 to 50 s each on 4 vCPUs.", "PBEsol+U search for the lowest filling of the orbitals (40 atoms, 8 k-points, spin-polarised, light settings): 4.3 min on 4 vCPUs (Intel Xeon Platinum 8175M).", "HSE06 single point with band energies (40 atoms, 16 k-points, bands at 1 k-point, spin-polarised): 13 min on 32 vCPUs (AMD EPYC).", "HSE06 single point, with its SCF unconverged, 4 runs (120 atoms, 3 k-points, spin-polarised, cell with vacuum): 46 to 70 min each on 32 vCPUs (Intel Xeon), summing to 3.9 h.", "r²SCAN+U single point, 2 runs (6 k-points, spin-polarised, cell with vacuum): 39 min (120 atoms) and 2.0 h (200 atoms) on 32 vCPUs (Intel Xeon).", "r²SCAN+U relaxation in a fixed cell, with its SCF unconverged (80 atoms, 4 k-points, spin-polarised, cell with vacuum): 11 min on 16 vCPUs (AMD EPYC).", "r²SCAN+U relaxation in a fixed cell (80 atoms, 4 k-points, spin-polarised, cell with vacuum, 6 steps): 72 min on 32 vCPUs (Intel Xeon).", "r²SCAN+U single point, with its SCF unconverged, 5 runs (120 atoms, spin-polarised, cell with vacuum): from 25 min (6 k-points) to 6.8 h (35 k-points) on 32 vCPUs, summing to 12 h.", "r²SCAN+U single point, out of memory, 2 runs (120 atoms, spin-polarised, cell with vacuum): 7 s (6 k-points) and 58 s (35 k-points) on 32 vCPUs.", "HSE06 single point (80 atoms, 4 k-points, spin-polarised, cell with vacuum): 5.2 h on 32 vCPUs (Intel Xeon).", "Together these used 1157 vCPU-hours.", "These runs were for 8 cuts of its faces together."]}}